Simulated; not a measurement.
{"step": "Ru(dmbd)(CO)3* → Ru(CH3C(CH)C(CH2)CH3)(CO)3* + H*", "covered_by": "H*, 12 in the cell, or 7.5 a nm²", "abbreviations": {"dmbd": "2,3-dimethylbutadiene, C6H10"}, "face": "Ru(0001)", "about": "Part of a network of reactions for the thermal atomic layer deposition of Ru on itself. The slab was cut from the crystal at rev-vdW-DF2's lattice (a = 2.711, c = 4.276 Å), and is 6.4 Å thick, with its lowest 50% of atoms held. In rev-vdW-DF2's tests of this slab with Cl, CO and an adatom, a finer k-mesh than the energies' moved an energy of adsorption by up to 0.01 eV (0.5%), a wider cell (where the site was the same) by 0.01 eV (0.6%), and more held layers by 0.07 eV (3.3%), where the percentages are of those energies' mean size.", "method": "Plane-wave PAW DFT in our DFT code. rev-vdW-DF2 made the structures and vibrations, from starts that learned potentials proposed, and r²SCAN+rVV10, optB88-vdW and RPBE are single points on those structures. optB88-vdW is close kin to rev-vdW-DF2, so their agreement shows little. RPBE has no dispersion, so it binds large fragments too weakly, to the slab and to each other. A star marks what is adsorbed. Energies are electronic, with no zero-point energy unless they say so. PET-MAD ran with D3 dispersion. The slab is Ru100, with its lowest 50 atoms held, in a cell of 1.59 nm² by 25 Å, with a dipole correction. Its k-mesh is 2×2 shifted for structures and 3×3 shifted for energies, which are extrapolated from a Gaussian smearing of 0.2 eV. Each energy had a search for lower electronic states. rev-vdW-DF2's also tested for a magnet, and the other methods have spin only where it found one. In a bond or a structure the slab's atoms are marked (s) and the layer's (l), and z is from the slab's highest atom under the layer alone. Atoms count as bonded within 1.22 times the sum of their covalent radii plus 0.1 Å, and hollows of different stacking aren't told apart. Wavenumbers are with the slab held still, so by the reduced mass the stretch of a bond to one of its atoms is too low, by up to about half where that atom is much the lighter. The layer is held still too, so the stretch of a heavy atom's bond to one of its light atoms can be several times too low. The layer's copies are spectators, and whatever the equation names is added to them. Every structure has that same count, which stay whole on the slab but are arranged anew, and its energy is taken against the layer alone, as its own search arranged it, which needn't be the lowest way. What is added can squeeze the spectators into the rest of a small cell, which can cost more than on a wide face at this coverage. Only a metal atom that is added, bare or in a complex, may bond to spectators, and not if one of its ligands is their like. Any other bond to one counts as another species, and so as another step. Whether such a layer would form, or last at a process's temperature, isn't tested here. Each reactant and product is at its lowest found, in a cell of its own with the whole layer. But Ru(dmbd)(CO)3* was sought by landing the free molecule, so a lower form may lie behind a barrier. A path may pass through such a form, and the values still count from the given one.", "the_layer_alone_in_rev-vdW-DF2": {"copies_by_their_bonds": {"H to 3 Ru": 12}}, "search": "The learned potential PET-MAD began 18 scans and 40 guesses with the bonds half made, tried tops in 112 further arrangements of the spectators, and refined the lowest. DFT tried 3 of its lowest paths, and a lower one may exist. Moves between sites, of the spectators too, are taken to be faster than the step.", "known_errors": ["Against 15 barriers of small molecules on Ru, Rh, Ir and NiAl, derived from measurements (three are those of functionals that match molecular beams, one of them RPBE), the mean absolute error was 0.41 eV (46% of the mean size) in rev-vdW-DF2, 0.50 (55%) in r²SCAN+rVV10, 0.35 (39%) in optB88-vdW and 0.16 (18%) in RPBE. On average rev-vdW-DF2 put the 7 from the gas 0.56 eV (77%) too low, the 5 splittings on the surface 0.29 eV (31%) too low and the 3 recombinations 0.28 eV (22%) too high. In rev-vdW-DF2, 29 differences between them of over 0.2 eV (0.87 on average) were 58% off, and 86% had the right sign. So rev-vdW-DF2 missed our pass mark (0.2 eV and 25%, with differences under 50% off and 85% right in sign). RPBE met it. Trends between faces are barely tested. No measured case had a halogen, a precursor or a large ligand, or was on Mo or a silicide.", "In all 26 whole reactions that were checked against tabulated enthalpies (of metal halides, carbonyls and RuO₄), all four methods put the way from the gaseous precursor to the film too far uphill, by a mean 1.6 to 1.9 eV a molecule (47% to 57% of the mean size). Their spread doesn't show this error, and how it's shared among the steps is unknown.", "That check is of clean faces. Among spectators only two values were checked, water's binding among O on Ru and CO's barrier to burning among O on Rh (with 0.44 of a layer, against the measured 0.5), and the mean absolute error was 0.18 eV (20% of the mean size) in rev-vdW-DF2, 0.33 (37%) in r²SCAN+rVV10, 0.18 (21%) in optB88-vdW and 0.27 (30%) in RPBE. These are too few for a pass.", "A lower arrangement may exist. A fragment that is no step's reactant has seldom had such a start.", "Of 161 random states and tops on covered faces, a search twice as long from another seed found one lower by over 0.1 eV for 29 (18%), by 1.12 eV at most, and only a higher one for 25. It found one for 1 of the 2 that had none.", "In 14 random cases with no spin in the narrower cells, VASP's r²SCAN+rVV10 gave the saddles' heights over their two ends within 0.008 eV of this program's on average (1.0% of their mean size), and 0.04 eV at worst."], "outcome": "The top is a saddle that was converged on DFT's forces, with a negative curvature along its mode. DFT relaxations from its two sides gave the structures before and after it. Those could stop at 0.05 eV/Å, so either may be a shelf and no true minimum. It's the highest point of a path of several stages, not all of which DFT followed.", "top_above_the_reactants_eV": {"covered": {"rev-vdW-DF2": 0.47, "r²SCAN+rVV10": 0.4, "optB88-vdW": 0.6, "RPBE": 0.76, "range": "0.36 eV, 65% of their mean size (0.20 eV without RPBE)"}}, "top_above_the_free_molecule_eV": {"covered": {"rev-vdW-DF2": -3.03, "r²SCAN+rVV10": -3.7, "optB88-vdW": -2.78, "RPBE": 0.19, "range": "3.89 eV, 160% of their mean size (0.92 eV without RPBE)", "signs": "differ, but only by RPBE's"}, "clean": {"rev-vdW-DF2": -3.49, "r²SCAN+rVV10": -4.22, "optB88-vdW": -3.22, "RPBE": -0.35}}, "rise_of_the_top_from_the_clean_face_eV": {"rev-vdW-DF2": 0.46, "r²SCAN+rVV10": 0.51, "optB88-vdW": 0.44, "RPBE": 0.54, "range": "0.10 eV, 21% of their mean size (0.07 eV without RPBE)", "signs": "agree"}, "entrance": "PET-MAD pressed the molecule through the layer onto the slab and lifted it off in several ways, and DFT relaxed only the highest point of the lowest one or two, with the height of its centre held and springs that keep its bonds from stretching far, which can raise it. A point whose layer then moved by over 0.8 Å is passed over, so the easiest way in may be lower. It lay 3.1 Å from the slab, and at -0.44 eV against the free molecule in rev-vdW-DF2. So no clear barrier over the gas was seen, but the potential may hide one further in.", "rates": {"about": "By transition-state theory, at kT/h over the highest in free energy of the top and the two sides, with no tunnelling, diffusion or count of equivalent paths. Where two fragments meet, a constant is per site, and is to be multiplied by both coverages. The adsorbate's atoms vibrate harmonically on a rigid slab, with imaginary modes and those under 50 cm⁻¹ raised to that, which understates the entropy of what is loosely bound. They leave out the layer's own vibrations and the entropy of its arrangements. The products apart have no energy here, so no rise to them is counted.", "°C": [200, 300, 400], "forward": {"rev-vdW-DF2_zero_point_change_to_the_top_eV": -0.24, "rev-vdW-DF2_prefactor_over_the_top_at_300_°C_per_s": "1.7e+13", "log10_rate_constant_per_s": {"rev-vdW-DF2": [10.7, 11.2, 11.6], "r²SCAN+rVV10": [11.4, 11.8, 12.1], "optB88-vdW": [9.2, 10.0, 10.6], "RPBE": [7.5, 8.6, 9.4], "range": [3.9, 3.2, 2.7], "range_without_RPBE": [2.2, 1.8, 1.5]}}, "from_the_gas": {"about": "Of an ideal gas that is trapped at every collision, and then either leaves or takes this step, on 15 sites a nm². It assumes a free way to where the path begins, which may be a ready hole in the layer, so the real chance may be orders of magnitude lower.", "collisions_per_site_and_s_at_10_Pa": [4900.0, 4500.0, 4100.0], "log10_chance_per_collision_if_the_way_in_is_free": {"rev-vdW-DF2": [0.0, 0.0, 0.0], "r²SCAN+rVV10": [0.0, 0.0, 0.0], "optB88-vdW": [0.0, 0.0, 0.0], "RPBE": [-6.8, -6.8, -6.7], "range": [6.8, 6.8, 6.7], "range_without_RPBE": [0.0, 0.0, 0.0]}}}, "in_rev-vdW-DF2": {"apart": {"Ru(dmbd)(CO)3*": "Ru to 3 Ru; C to 1 Ru (×2); C to 3 Ru; C to 2 Ru; O to 1 Ru", "H*": "H to 3 Ru"}, "along_the_path": {"before": {"eV_against_the_top_on_the_structures_mesh": -0.46, "parting_C11–H13_Å": 1.12, "bonded": "Ru to 3 Ru; C to 1 Ru (×3); C to 3 Ru (×2)"}, "top": {"eV_against_the_top_on_the_structures_mesh": 0.0, "parting_C11–H13_Å": 1.6, "bonded": "Ru to 3 Ru; C to 1 Ru (×3); C to 3 Ru (×2); H to 1 Ru (×2)"}, "after": {"eV_against_the_top_on_the_structures_mesh": -0.59, "parting_C11–H13_Å": 3.05, "bonded": "Ru to 3 Ru; C to 1 Ru (×3); C to 3 Ru (×2); H to 1 Ru; H to 3 Ru"}}, "at_the_top": {"bonds_to_the_slab_Å": {"Ru1–Ru(s)": [2.6, 2.63, 2.77], "C10–Ru(s)": [2.39], "C11–Ru(s)": [2.08, 2.14, 2.23], "H12–Ru(s)": [1.88], "H13–Ru(s)": [1.68], "C18–Ru(s)": [2.05, 2.1, 2.12], "C20–Ru(s)": [2.07], "C22–Ru(s)": [1.99]}, "own_bonds_Å": {"Ru1–C2": 2.22, "C2–C5": 1.42, "C5–C6": 1.49, "C5–C10": 1.44, "C10–C11": 1.45, "C11–H12": 1.17, "C10–C14": 1.52, "Ru1–O19": 2.28, "C18–O19": 1.25, "Ru1–C20": 1.95, "C20–O21": 1.2, "Ru1–C22": 2.05, "C22–O23": 1.19}, "bader_charge_e": -1.22, "bader_charges_e": {"Ru1": 0.61, "C2": -0.16, "C5": -0.0, "C6": 0.02, "C10": -0.07, "C11": -0.36, "C14": 0.0, "C18": 0.42, "O19": -1.09, "C20": 0.66, "O21": -1.11, "C22": 0.72, "O23": -1.09}, "work_function_eV": {"the_layer_alone": 5.31, "with_it": 4.85}, "wavenumbers_cm-1": "856i 62 75 86 96 109 117 132 163 171 178 186 197 208 219 233 250 297 299 335 363 365 378 394 403 412 417 437 446 455 468 491 527 551 584 731 753 863 888 892 937 983 988 993 1087 1208 1234 1289 1308 1355 1359 1371 1406 1408 1424 1441 1463 1658 1766 1786 2212 2693 2925 2956 2974 3019 3034 3061 3109", "to_the_nearest_spectators_Å": ["H12–H(l) 2.27", "H17–H(l) 2.38", "C22–H(l) 3.12"], "structure_Å": "Ru1 0.00 0.00 2.16; C2 -0.24 -1.43 3.84; H3 -0.97 -0.94 4.50; H4 0.79 -1.43 4.21; C5 -0.71 -2.51 3.06; C6 -2.17 -2.84 3.08; H7 -2.62 -2.97 2.07; H8 -2.76 -2.08 3.61; H9 -2.31 -3.82 3.57; C10 0.22 -3.39 2.39; C11 -0.10 -4.49 1.50; H12 0.67 -5.34 1.74; H13 -1.49 -5.25 1.76; C14 1.64 -3.38 2.96; H15 1.60 -3.53 4.05; H16 2.15 -2.42 2.78; H17 2.25 -4.18 2.52; C18 2.62 0.16 1.41; O19 2.23 0.14 2.59; C20 -1.94 -0.01 1.94; O21 -2.94 0.19 2.58; C22 -0.01 2.04 2.05; O23 0.01 2.74 3.00; Ru(s) 1.28 -0.58 -0.03; Ru(s) -0.02 1.82 0.07; Ru(s) -1.41 -0.57 0.02; Ru(s) 0.01 -2.92 0.05; Ru(s) -1.42 -5.26 0.09; Ru(s) 1.32 -5.28 -0.02; Ru(s) 4.00 -0.56 0.07; Ru(s) 2.69 1.78 0.03; H(l) 2.70 -6.05 1.02; H(l) 4.06 -3.71 1.05; H(l) 2.67 3.34 1.09"}}, "doubts": ["Some of these results are doubtful; see the notes after them."], "notes_on_the_results": {"doubts": ["Ru(dmbd)(CO)3* has a ligand that touches its Ru only by another atom than the usual C, which is 2.69 Å away.", "Ru(dmbd)(CO)3* on the clean face has a ligand that touches its Ru only by another atom than the usual C, which is 2.70 Å away.", "In rev-vdW-DF2 1 of 4 starts of Ru(dmbd)(CO)3* on the clean face didn't stay as they were. The lowest of those became Ru(dmbd)(CO)2* + CO*, 0.15 eV above the given state, which may be short-lived."]}, "run_times": ["a search for a fragment's layers with the learned potential PET-MAD (138 atoms): 2,236 s on 16 vCPUs (AMD EPYC).", "anneals by molecular dynamics, and relaxations with a learned potential, and not DFT (112 atoms): 96 s on one shared H100.", "relaxations with a learned potential, and not DFT (112 atoms): 1 s on one shared H100.", "rev-vdW-DF2 relaxation of a slab in our DFT code, 4 runs (112 atoms): 59 to 76 s each on 16 vCPUs (AMD EPYC).", "rev-vdW-DF2 single point on a slab in our DFT code, with a search for lower electronic states, 4 runs (112 to 135 atoms): 41 to 1,266 s each on 16 vCPUs (AMD EPYC).", "a search for a fragment's poses with the learned potential PET-MAD (123 atoms): 978 s on 16 vCPUs (AMD EPYC).", "a search for a step's saddles with the learned potential PET-MAD, 2 runs (123 to 135 atoms): 1,520 to 2,915 s each on 16 vCPUs (AMD EPYC).", "a search for a fragment's poses among spectators with the learned potential PET-MAD (135 atoms): 988 s on 16 vCPUs (AMD EPYC).", "rev-vdW-DF2 search for a saddle and its ends in our DFT code, with the learned potential PET-MAD choosing the steps (135 atoms): 2,423 s on 16 vCPUs (AMD EPYC).", "r²SCAN+rVV10 single point on a slab in our DFT code, with a search for lower electronic states, 2 runs (112 to 135 atoms): 263 to 408 s each on 16 vCPUs (AMD EPYC).", "optB88-vdW single point on a slab in our DFT code, with a search for lower electronic states, 2 runs (112 to 135 atoms): 121 to 288 s each on 16 vCPUs (AMD EPYC).", "RPBE single point on a slab in our DFT code, with a search for lower electronic states, 2 runs (112 to 135 atoms): 62 to 137 s each on 16 vCPUs (AMD EPYC).", "rev-vdW-DF2 force constants of an adsorbate by finite differences in our DFT code, 4 runs (135 atoms): 1,206 to 1,884 s each on 16 vCPUs (AMD EPYC)."]}